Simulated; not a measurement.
{"formula": "HfZr5C6", "space_group": "C2/m", "property": "surface energy and work function", "of": {"face": "(1 3 1)", "termination": "HfZr5C6, with HfZr5C6 at 2.35 Å beneath it as cut"}, "method": {"name": "r²SCAN on a slab", "program": "dft", "known_error": "In our r²SCAN tests, work functions were 0.2 eV too low on average and up to 0.7 (37 faces of 16 crystals), and five elements' mean surface energies within 21% of measurement; compounds' are untested."}, "notes": ["The surface stress is rough: in our test on one face of a metal, it went from 0.8 to 1.9 N/m with the mesh and the thickness.", "The cut breaks 15.1 Zr–C (2.35 to 2.36 Å) and 3.0 Hf–C (2.34 Å) bonds per nm², for the two new faces together.", "The slab is bare and stoichiometric. A learned potential (PET-OMat) chose its cut and starting positions, from which r²SCAN relaxed it. A reconstruction may have been missed, and no other thickness was tried.", "The values leave out spin–orbit coupling."], "values": {"surface_energy_J_per_m2": 1.74, "work_function_eV": 4.06, "tensile_surface_stress_averaged_over_directions_N_per_m": 2.9, "outer_atoms_move_out_from_slab_middle_A": {"C": -0.02, "Zr": -0.08, "Hf": -0.12}}, "structure": {"cell": {"a": 5.756, "b": 9.968, "c": 5.757, "beta": 109.49}, "sites": [["Hf", "2a", 0, 0, 0], ["Zr", "2d", 0, 0.5, 0.5], ["Zr", "4g", 0, 0.3334, 0], ["Zr", "4h", 0, 0.1668, 0.5], ["C", "4i", 0.2484, 0, 0.7513], ["C", "8j", 0.2486, 0.1657, 0.2487]], "relaxed_in": "r²SCAN", "starting_structure": "a calculated one from the Alexandria database", "slab": {"atoms": 60, "thickness_A": 11.7, "surface_cell": {"a": 7.43, "b": 9.4, "gamma": 71.6}}}, "ground_state": {"method": "r²SCAN", "program": "dft", "energy_above_hull_meV_per_atom": 2, "magnetic_order": "none"}, "run_times": {"this_property": ["The learned potential PET-OMat, first guess at the structure, which DFT may not use (12 atoms): 12 s on 4 vCPUs (Intel Xeon).", "The learned potential PET-OMat, screening and relaxations of candidate slabs, 3 runs (at most 112 atoms): from 18 s (1 face) to 2.6 min (17 faces) on 16 vCPUs (AMD EPYC), summing to 3.5 min.", "r²SCAN relaxation in a fixed cell, 3 runs (cell with vacuum): from 25 s (36 atoms, 49 k-points, 5 steps) to 81 s (60 atoms, 24 k-points, 4 steps) on 16 vCPUs, summing to 2.4 min.", "r²SCAN single point, 6 runs: from 35 s (12 atoms, 1,344 k-points) to 2.9 min (60 atoms, 48 k-points, cell with vacuum) on 16 vCPUs, summing to 8.1 min.", "Together these used 3.8 vCPU-hours.", "These runs were for 3 cuts of its faces together."]}}